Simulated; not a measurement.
{"material": "amorphous Zr₇₆Sc₂₄ oxide", "family": "amorphous high-κ oxides", "design": {"base": "Zr", "second": "Sc", "second_percent": 24, "third": null, "third_percent": 0, "fourth": null, "fourth_percent": 0, "nitrogen": 0}, "nominal_atomic_percent": {"O": 65.28, "Sc": 8.33, "Zr": 26.39}, "method": "One cell of this glass, which learned potentials quenched from the melt and DFT then relaxed. One cell's values scatter about the glass's. Springs kept the hot anions from pairing. So fast a quench leaves more disorder than a real glass has, and the composition may really crystallise or unmix. VASP then calculated the cells in r²SCAN+rVV10 at one k-point, without spin. A cell counts as relaxed if no force is over 0.15 eV/Å. A learned potential proposes how the ions follow a strain or a field, and directions in which it slides are pinned. That can leave one cell's modulus a fifth too high. The moduli are Voigt's averages, an upper bound. Neighbours are counted within 1.32 times the cation's usual distance to its three nearest anions, and their means are over the cations. The mean bond length averages each kind of bond's median. The formation energy is from the elements' crystals and molecules, whose runs had their own cutoff and k-meshes, with no correction. The electrons' responses are plain r²SCAN's. The spectrum is of independent electrons on a finer mesh, with the empty bands raised by HSE06's shift. Tauc's line is fitted where α is 30,000 to 200,000 per cm, and no gap is given where it ends well below the cells' lowest transitions. The index is at 633 nm, from ε∞ in a finite field, with that spectrum's dispersion.", "check_against_measurements": {"summary": "Against measurements on dense films and bulk glasses of oxides and oxynitrides, this method's mean error, and its root-mean-square error in a change, were: density 1% low and 5% (45 cases); Young's modulus 18% low and 21% (29 cases); index 1% high and 3% (34 cases); dielectric constant κ 3% low and 37% (76 cases); Tauc gap 13% low and 23% (31 cases, and 1 with no value). Over amorphous materials of all sorts, they were 1% high and 2% for 50 bond lengths, and 1% high and 13% for 53 coordination numbers. No formation energy or thermal conductivity was compared.", "properties": {"density": {"bar": "met", "least_change_taken_as_resolved": "12%"}, "Young's modulus": {"bar": "missed, with an error in a change of 21% (23% among films), against a bar of 11% and 64% for predicting no change", "least_change_taken_as_resolved": "26%"}, "refractive index": {"bar": "missed, with an error in a change of 4.1% among films, against a bar of 3.5% and 19% for predicting no change", "least_change_taken_as_resolved": "7%"}, "dielectric constant κ": {"bar": "missed, with an error in a change of 37% (45% among films), against a bar of 15% and 90% for predicting no change", "least_change_taken_as_resolved": "57%"}, "Tauc gap": {"bar": "missed, with an error in a change of 23%, against a bar of 9% and 39% for predicting no change", "least_change_taken_as_resolved": "26%"}, "mean bond length": {"bar": "missed, with an error in a change of 2.7% among films, against a bar of 2% and 22% for predicting no change", "least_change_taken_as_resolved": "4%"}, "mean coordination number": {"bar": "missed, with an error in a change of 13% (15% among films), against a bar of 10% and 69% for predicting no change", "least_change_taken_as_resolved": "17%"}}}, "known_limit": "In the comparison with measurements, five of nine films with much La or Zr had a calculated κ of 1.6 to 1.8 times the measured one, though two of LaLuO₃ had a third too little. So a rise in κ that comes from adding either may not be real.", "atoms_in_the_cell": {"O": 64, "Sc": 8, "Zr": 26}, "density_g_per_cm3": 5.045, "youngs_modulus_gpa": 132.989, "mean_coordination": 6.294, "mean_bond_length_angstrom": 2.125, "formation_energy_ev_per_atom": -3.695, "bulk_modulus_gpa": 85.593, "shear_modulus_gpa": 53.58, "failures": [], "structure_from_the_learned_potential": {"cubic_cell_side_angstrom": 10.734, "positions_angstrom": {"O": [[6.631, 10.551, 7.516], [7.944, 4.758, 4.128], [1.492, 10.016, 7.887], [4.235, 1.776, 7.295], [9.453, 5.338, 8.952], [0.521, 0.054, 2.523], [5.522, 0.078, 10.101], [9.221, 8.736, 3.283], [2.373, 4.001, 5.94], [7.584, 8.242, 9.588], [9.524, 9.64, 6.163], [5.493, 5.171, 3.198], [0.391, 5.564, 0.726], [6.871, 5.228, 8.741], [1.36, 4.832, 8.114], [10.175, 8.269, 0.511], [7.526, 3.503, 0.209], [6.984, 10.195, 4.776], [1.151, 2.284, 1.457], [1.116, 2.961, 3.868], [8.392, 10.585, 0.85], [1.92, 7.38, 7.934], [9.983, 7.786, 8.518], [7.917, 6.377, 1.953], [3.06, 5.179, 10.445], [9.822, 3.787, 5.574], [4.655, 5.245, 5.579], [1.089, 8.951, 4.973], [4.607, 3.161, 9.608], [8.816, 0.749, 3.162], [4.645, 7.583, 9.612], [2.987, 9.98, 2.669], [6.142, 8.918, 1.449], [5.796, 0.37, 2.648], [9.337, 3.176, 2.285], [4.18, 9.665, 7.753], [6.744, 2.709, 3.117], [7.2, 1.996, 5.632], [9.423, 10.696, 8.55], [4.368, 10.61, 5.201], [2.948, 9.916, 10.696], [10.46, 5.687, 3.327], [9.926, 2.32, 7.71], [3.819, 7.397, 2.199], [9.898, 2.36, 10.313], [3.718, 7.977, 5.64], [3.695, 1.551, 1.439], [5.742, 5.509, 0.748], [3.862, 2.363, 4.039], [9.782, 1.298, 5.336], [0.193, 10.711, 10.639], [7.391, 2.2, 8.318], [6.138, 7.715, 4.119], [6.334, 7.821, 7.265], [1.736, 1.778, 7.359], [1.593, 0.735, 5.017], [0.42, 6.633, 6.125], [2.633, 4.434, 2.153], [1.794, 7.606, 10.478], [8.162, 6.417, 6.186], [2.482, 6.142, 4.304], [1.201, 7.778, 2.389], [3.911, 5.246, 7.9], [1.947, 2.495, 9.665]], "Sc": [[6.403, 5.867, 4.988], [3.005, 3.147, 0.414], [1.33, 9.377, 1.036], [2.929, 8.682, 9.102], [0.455, 4.038, 2.266], [2.941, 3.412, 8.094], [5.886, 9.082, 8.876], [5.643, 1.344, 4.385]], "Zr": [[3.003, 0.254, 6.654], [5.609, 9.056, 5.815], [7.434, 9.933, 2.784], [7.16, 4.308, 1.979], [2.687, 8.188, 3.91], [3.63, 4.392, 4.082], [2.265, 1.35, 3.015], [9.128, 9.469, 10.083], [9.814, 7.151, 2.097], [0.334, 8.557, 6.949], [8.009, 6.766, 8.18], [5.815, 7.042, 2.093], [0.73, 2.596, 5.831], [10.343, 10.29, 4.352], [2.66, 6.027, 6.49], [9.705, 5.659, 5.171], [8.481, 2.68, 4.248], [8.394, 0.761, 6.938], [4.517, 10.451, 1.18], [0.427, 1.287, 8.983], [4.978, 5.551, 9.552], [9.909, 1.277, 1.369], [5.576, 1.563, 8.753], [2.366, 6.302, 1.239], [8.575, 3.522, 9.295], [0.613, 6.171, 9.295]]}}, "structure_relaxed_by_dft": {"cubic_cell_side_angstrom": 10.732, "positions_angstrom": {"O": [[6.609, 10.548, 7.512], [7.938, 4.762, 4.114], [1.491, 10.01, 7.899], [4.223, 1.765, 7.293], [9.454, 5.345, 8.992], [0.515, 0.056, 2.52], [5.516, 0.077, 10.103], [9.229, 8.726, 3.289], [2.387, 3.996, 5.94], [7.585, 8.246, 9.6], [9.525, 9.634, 6.157], [5.484, 5.172, 3.205], [0.39, 5.583, 0.748], [6.867, 5.226, 8.747], [1.339, 4.806, 8.104], [10.194, 8.269, 0.513], [7.52, 3.48, 0.207], [7.002, 10.212, 4.802], [1.155, 2.291, 1.456], [1.174, 3.006, 3.86], [8.404, 10.56, 0.857], [1.913, 7.37, 7.936], [9.982, 7.792, 8.526], [7.916, 6.375, 1.939], [3.005, 5.178, 10.406], [9.835, 3.8, 5.548], [4.639, 5.249, 5.575], [1.115, 8.966, 4.993], [4.596, 3.181, 9.598], [8.807, 0.749, 3.168], [4.643, 7.57, 9.608], [2.985, 9.983, 2.669], [6.142, 8.917, 1.446], [5.801, 0.362, 2.664], [9.343, 3.169, 2.288], [4.181, 9.659, 7.749], [6.733, 2.705, 3.121], [7.199, 2.019, 5.635], [9.407, 10.706, 8.539], [4.358, 10.594, 5.189], [2.957, 9.912, 10.695], [10.456, 5.678, 3.324], [9.912, 2.338, 7.703], [3.823, 7.422, 2.188], [9.896, 2.355, 10.311], [3.719, 7.958, 5.657], [3.701, 1.551, 1.441], [5.709, 5.493, 0.756], [3.87, 2.359, 4.031], [9.785, 1.305, 5.33], [0.2, 10.704, 10.626], [7.383, 2.188, 8.316], [6.145, 7.718, 4.116], [6.349, 7.832, 7.281], [1.724, 1.773, 7.35], [1.595, 0.753, 5.003], [0.405, 6.632, 6.121], [2.653, 4.442, 2.133], [1.805, 7.617, 10.483], [8.129, 6.371, 6.207], [2.475, 6.15, 4.293], [1.21, 7.777, 2.4], [3.904, 5.241, 7.889], [1.951, 2.48, 9.657]], "Sc": [[6.387, 5.859, 4.996], [2.999, 3.141, 0.41], [1.337, 9.38, 1.032], [2.928, 8.678, 9.098], [0.452, 4.044, 2.26], [2.932, 3.41, 8.084], [5.882, 9.07, 8.898], [5.644, 1.354, 4.392]], "Zr": [[2.99, 0.243, 6.645], [5.62, 9.068, 5.837], [7.44, 9.93, 2.789], [7.14, 4.303, 1.973], [2.699, 8.202, 3.91], [3.605, 4.384, 4.078], [2.269, 1.355, 3.008], [9.147, 9.46, 10.067], [9.822, 7.137, 2.084], [0.339, 8.547, 6.949], [8.016, 6.763, 8.198], [5.819, 7.042, 2.097], [0.737, 2.607, 5.816], [10.341, 10.286, 4.353], [2.671, 6.036, 6.473], [9.681, 5.671, 5.161], [8.482, 2.69, 4.242], [8.374, 0.754, 6.92], [4.525, 10.442, 1.188], [0.418, 1.289, 8.968], [4.967, 5.521, 9.545], [9.901, 1.271, 1.363], [5.57, 1.56, 8.751], [2.381, 6.312, 1.241], [8.575, 3.515, 9.287], [0.634, 6.151, 9.303]]}}, "run_times": ["melt and quench on the learned potential PET-MAD-S 1.6 (with VASP's single points, to correct its pressure), 6 runs (98 atoms): 5,290 to 10,098 s each on 4 vCPUs (AMD EPYC).", "r²SCAN+rVV10 relaxation in VASP, 6 runs (98 atoms): 336 to 1,782 s each on 16 vCPUs (AMD EPYC, Intel Xeon).", "r²SCAN response to a field in VASP, 4 runs (98 atoms): 948 to 4,786 s each on 16 vCPUs (AMD EPYC, Intel Xeon).", "r²SCAN+rVV10 force constants in VASP, 4 runs (98 atoms): 474 to 1,295 s each on 16 vCPUs (AMD EPYC, Intel Xeon).", "r²SCAN+rVV10 elastic constants in VASP, 6 runs (98 atoms): 671 to 2,297 s each on 16 vCPUs (AMD EPYC, Intel Xeon).", "HSE06 levels in VASP, 4 runs (98 atoms): 166 to 334 s each on 16 vCPUs (AMD EPYC, Intel Xeon).", "r²SCAN optical spectrum in VASP, 4 runs (98 atoms): 594 to 1,259 s each on 16 vCPUs (AMD EPYC, Intel Xeon)."]}